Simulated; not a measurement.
{"formula": "Ca4In3Ge4", "space_group": "C2/m", "property": "electric field gradients and quadrupole couplings", "method": {"name": "r²SCAN", "program": "dft", "known_error": "In our tests on 74 crystals, 83 quadrupole couplings of various elements lay typically 10% from the measured ones, and within 25% four times in five, though small ones can be far off."}, "notes": ["The gradients are for atoms at rest. Vzz is the tensor's principal value of largest size. A coupling is the size of eQVzz/h, for the isotope's tabulated quadrupole moment Q (Stone, IAEA, INDC(NDS)-0833, 2021). A site's number counts its element's sites in the structure's order.", "Spin–orbit coupling is left out, which can move the gradients at and beside In. In our tests it moved some heavy elements' by next to nothing, and Bi's in Bi₂Se₃ by over half."], "caution": "Some of these results are doubtful; see the notes after them.", "values": {"sites": {"Ca1": {"Vzz_1e21_V_per_m2": 1.19, "asymmetry": 0.53, "isotope": "43Ca", "quadrupole_coupling_size_MHz": 1.17, "highest_NQR_line_MHz": 0.244}, "Ca2": {"Vzz_1e21_V_per_m2": 0.71, "asymmetry": 0.18, "isotope": "43Ca", "quadrupole_coupling_size_MHz": 0.703, "highest_NQR_line_MHz": 0.15}, "In1": {"Vzz_1e21_V_per_m2": -11.8, "asymmetry": 0.77, "Vzz_axis": "along b", "isotope": "115In", "quadrupole_coupling_size_MHz": 221, "highest_NQR_line_MHz": 35.0}, "In2": {"Vzz_1e21_V_per_m2": 4.53, "asymmetry": 0.83, "Vzz_axis": "at 50° to its shortest bond (to Ge)", "isotope": "115In", "quadrupole_coupling_size_MHz": 84.5, "highest_NQR_line_MHz": 13.3}, "Ge1": {"Vzz_1e21_V_per_m2": -15.0, "asymmetry": 0.05, "isotope": "73Ge", "quadrupole_coupling_size_MHz": 71.3, "highest_NQR_line_MHz": 11.9}, "Ge2": {"Vzz_1e21_V_per_m2": 5.02, "asymmetry": 0.92, "isotope": "73Ge", "quadrupole_coupling_size_MHz": 23.8, "highest_NQR_line_MHz": 3.68}}}, "structure": {"cell": {"a": 16.982, "b": 4.452, "c": 7.438, "beta": 107.29}, "sites": [["Ca", "4i", 0.3527, 0, 0.0809], ["Ca", "4i", 0.4262, 0, 0.6373], ["In", "2a", 0, 0, 0], ["In", "4i", 0.2126, 0, 0.6229], ["Ge", "4i", 0.0549, 0, 0.6584], ["Ge", "4i", 0.189, 0, 0.2245]], "relaxed_in": "r²SCAN", "starting_structure": "a calculated one, made by putting other elements into a structure from the Materials Project or the Crystallography Open Database and relaxing it with the learned potential PET-OMat"}, "ground_state": {"method": "r²SCAN", "program": "dft", "energy_above_hull_meV_per_atom": 24, "magnetic_order": "none"}, "notes_on_the_results": {"notes": ["By Löwdin's projections, In1's p orbital along the axis of Vzz holds 0.90 electrons, and the two across it 0.60 each on average; In2's p orbital along the axis of Vzz holds 0.63 electrons, and the two across it 0.68 each on average. These counts move charge from anions to cations, so they compare only between sites with like neighbours, and to about 0.03 electron. In our tests such counts followed large changes of a gradient, but not always those of about 10%.", "At Ca1, Ca2, Ge1 and Ge2, a coarser mesh of k-points may change the gradient by up to a quarter, or by 0.04 × 10²¹ V/m² where it is small.", "Where the asymmetry is near 1, Vzz's sign and axis say little."]}, "run_times": {"this_property": ["r²SCAN single point with electric field gradients, 2 runs (11 atoms): 15 s (405 k-points) and 26 s (768 k-points) on 16 vCPUs (AMD EPYC).", "r²SCAN single point (11 atoms, 405 k-points): 17 s on 16 vCPUs (AMD EPYC).", "Together these used 15 vCPU-minutes."]}}